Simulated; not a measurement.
{"formula": "Ir3PdSi4", "space_group": "Pm", "property": "electric field gradients and quadrupole couplings", "method": {"name": "r²SCAN", "program": "our DFT code", "known_error": "These runs use's own PAW data, which differ from the ground state's."}, "notes": ["The gradients are for atoms at rest. Vzz is the tensor's principal value of largest size. A coupling is the size of eQVzz/h, for the isotope's tabulated quadrupole moment Q (Stone, IAEA, INDC(NDS)-0833, 2021). A site's number counts its element's sites in the structure's order.", "Spin–orbit coupling is left out, which can move the gradients at and beside Ir. In our tests it moved some heavy elements' by next to nothing, and Bi's in Bi₂Se₃ by over half."], "caution": "Some of these results are doubtful; see the notes after them.", "structure": {"cell": {"a": 5.488, "b": 3.397, "c": 6.167, "beta": 90.53}, "sites": [["Ir", "1a", 0, 0, 0], ["Ir", "1a", 0.5007, 0, 0.0904], ["Ir", "1b", 0.5028, 0.5, 0.4957], ["Pd", "1b", 0.0029, 0.5, 0.5939], ["Si", "1a", 0.1916, 0, 0.3617], ["Si", "1a", 0.6711, 0, 0.7271], ["Si", "1b", 0.326, 0.5, 0.8661], ["Si", "1b", 0.8141, 0.5, 0.2172]], "relaxed_in": "r²SCAN", "starting_structure": "a guess, made by putting other elements into another crystal's structure, and relaxing or resizing it with learned potentials"}, "values": {"sites": {"Ir1": {"Vzz_1e21_V_per_m2": 23.7, "asymmetry": 0.11, "Vzz_axis": "along b", "isotope": "191Ir", "quadrupole_coupling_size_MHz": 467, "highest_NQR_line_MHz": 234}, "Ir2": {"Vzz_1e21_V_per_m2": 23.7, "asymmetry": 0.19, "Vzz_axis": "along b", "isotope": "191Ir", "quadrupole_coupling_size_MHz": 467, "highest_NQR_line_MHz": 235}, "Ir3": {"Vzz_1e21_V_per_m2": 20.7, "asymmetry": 0.8, "Vzz_axis": "along b", "isotope": "191Ir", "quadrupole_coupling_size_MHz": 409, "highest_NQR_line_MHz": 225}, "Pd": {"Vzz_1e21_V_per_m2": 7.96, "asymmetry": 0.37, "isotope": "105Pd", "quadrupole_coupling_size_MHz": 127, "highest_NQR_line_MHz": 37.2}, "Si1": {"Vzz_1e21_V_per_m2": -2.43, "asymmetry": 0.99}, "Si2": {"Vzz_1e21_V_per_m2": -3.97, "asymmetry": 0.16}, "Si3": {"Vzz_1e21_V_per_m2": -2.71, "asymmetry": 0.45}, "Si4": {"Vzz_1e21_V_per_m2": -4.04, "asymmetry": 0.71}}}, "ground_state": {"method": "r²SCAN", "program": "our DFT code", "energy_above_hull_meV_per_atom": 0, "magnetic_order": "none"}, "notes_on_the_results": {"notes": ["By Löwdin's projections in our DFT code, Ir1's d orbitals hold 8.12 electrons, and dxy + dx²−y² − (dxz + dyz)/2 − dz² is −0.11, with z along the axis of Vzz; Ir2's d orbitals hold 8.12 electrons, and dxy + dx²−y² − (dxz + dyz)/2 − dz² is −0.11, with z along the axis of Vzz; Ir3's d orbitals hold 8.13 electrons, and dxy + dx²−y² − (dxz + dyz)/2 − dz² is −0.10, with z along the axis of Vzz. These counts move charge from anions to cations, so they compare only between sites with like neighbours, and to about 0.03 electron. A positive imbalance makes Vzz more positive, but uneven p orbitals, which aren't counted, often outweigh it.", "The gradient at Pd is what is left of large parts that cancel. In our repeats of gradients over 0.3 × 10²¹ V/m² that passed our other checks, our DFT code's and VASP's sizes differed by over a quarter at 3 of 36 sites of Pd.", "The gradient at Ir1, Ir2 and Ir3 is less sure than the known error says.", "At Pd, Si1, Si2, Si3 and Si4, a coarser mesh of k-points may change the gradient by up to a quarter, or by 0.04 × 10²¹ V/m² where it is small.", "Where the asymmetry is near 1, Vzz's sign and axis say little."]}, "run_times": {"this_property": ["Our DFT code, r²SCAN single point with electric field gradients (8 atoms, 3,366 k-points): 2.5 min on 4 vCPUs (Intel Xeon).", "Our DFT code, r²SCAN single point with electric field gradients on a coarser k-mesh as a check (8 atoms, 1,680 k-points): 73 s on 4 vCPUs (Intel Xeon).", "Our DFT code, r²SCAN single point (8 atoms, 770 k-points): 17 s on 16 vCPUs (AMD EPYC).", "Together these used 19 vCPU-minutes."]}}